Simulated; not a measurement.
{"formula": "Na3SbS4", "space_group": "P-42_1c", "property": "relaxed structure and ground state", "method": {"name": "PBEsol", "program": "dft", "in_general": "The crystal is relaxed with density functional theory in a plane-wave PAW code, using PBEsol, a GGA functional, with spin. DFT starts from a learned potential's guess (PET-MAD or PET-OMat) where that lies near the starting structure, and from the starting structure too where the guess goes far. A few collinear magnetic orders are tried wherever a moment survives, and the relaxation keeps the starting symmetry unless such an order lowers it. All this is at 0 K, for perfectly ordered crystals, without zero-point energy, spin–orbit coupling, a Hubbard U or long-range dispersion forces."}, "values": {"volume_Å3_per_atom": 22.64, "density_g_per_cm3": 2.92, "formation_energy_eV_per_atom": -0.776, "band_gap_eV": 1.85, "least_direct_gap_eV": 1.85, "magnetic_order": "none"}, "structure": {"cell": {"a": 7.089, "c": 7.208}, "sites": [["Na", "2a", 0, 0, 0], ["Na", "4d", 0, 0.5, 0.0612], ["Sb", "2b", 0, 0, 0.5], ["S", "8e", 0.1754, 0.2084, 0.3138]], "relaxed_in": "PBEsol", "starting_structure": "a measured one from the Crystallography Open Database", "before_relaxation": {"space_group": "P-42_1c", "cell": {"a": 7.165, "c": 7.29}, "sites": [["Na", "2a", 0, 0, 0], ["Na", "4d", 0, 0.5, 0.0601], ["Sb", "2b", 0, 0, 0.5], ["S", "8e", 0.1724, 0.2056, 0.3171]]}}, "measured": ["Measured at an unlisted temperature: a = 7.165 Å and c = 7.290 Å (Gamo et al., ACS Applied Energy Materials, 2021; COD 4518779). The relaxed volume is 3.2% smaller. In the measured cell, the relaxed fractional coordinates put every atom within 0.04 Å of its measured place."], "notes_on_the_results": {"notes": ["Relaxed Na₃SbS₄: space group P-42_1c, 16 atoms in the primitive cell, 22.64 Å³ per atom, 2.92 g/cm³", "Neighbours: Na1 has 8 S (4 at 2.97 and 4 at 3.37 Å) [NaS₈ triangular dodecahedron]. Na2 has 6 S (2 at 2.88, 2 at 3.00 and 2 at 3.02 Å). Sb has 4 S at 2.35 Å [SbS₄ tetrahedron]. S has 1 Sb at 2.35 Å and 5 Na at 2.88 to 3.37 Å. The shortest Na–Na distance is 3.57 Å and Na–Sb 3.57 Å.", "Formation energy: −0.776 eV per atom, from bcc Na (space group Im-3m), rhombohedral Sb (space group R-3m) and orthorhombic S₈ (space group Fddd).", "Magnetism: no moments survive from a start with parallel spins.", "Band gap (PBEsol): 1.85 eV, direct, at Γ."]}, "run_times": {"this_calculation": ["PBEsol single point, 2 runs (16 atoms): 11 s (36 k-points, spin-polarised) and 13 s (108 k-points) on 4 vCPUs (AMD EPYC).", "PBEsol relaxation (16 atoms, 36 k-points, 6 steps): 14 s on 4 vCPUs (AMD EPYC).", "PBEsol single point with band energies, 2 runs (16 atoms, 36 k-points): 9 s (bands at 14 k-points) and 12 s (bands at 24 k-points) on 4 vCPUs (AMD EPYC).", "Together these used 3.9 vCPU-minutes."]}}